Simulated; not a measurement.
{"material": "amorphous Si₃₇Te₆₃", "nominal_atomic_percent": {"Si": 37.0, "Te": 63.0}, "how_its_cells_were_made": "A learned potential (a NEP) cooled 6 melts of about 100 atoms (starting temperature 1200 K) at 0.7 K/ps, under 0.3 GPa, and another, PET-MAD, annealed them. VASP, in r²SCAN+rVV10 without spin, then relaxed each glass's atoms and volume at 0 K. The melts were cooled under a load, which was chosen to bring six trial glasses near their measured densities. So fast a quench leaves more disorder than a real glass has, and the composition may really crystallise or unmix.", "cell": "Number 5 of 6. One cell's values scatter about the glass's.", "atoms_in_the_cell": {"Si": 37, "Te": 63}, "structure": {"method": "A learned potential's quench, last relaxed in r²SCAN+rVV10 by our DFT code.", "cubic_cell_side_angstrom": 15.135, "positions_angstrom": {"Si": [[0.56, 9.99, 4.5], [2.19, 8.36, 4.99], [12.81, 2.62, 8.74], [5.3, 12.85, 12.97], [3.77, 0.96, 12.46], [2.11, 4.84, 4.02], [3.13, 4.31, 13.35], [2.58, 0.81, 3.26], [9.64, 2.98, 1.8], [6.17, 8.56, 2.36], [4.47, 8.67, 5.62], [13.26, 5.47, 11.35], [2.11, 14.47, 12.37], [12.54, 12.28, 13.7], [5.93, 3.6, 7.93], [1.05, 11.03, 13.43], [0.35, 11.54, 11.23], [9.33, 12.96, 5.09], [13.95, 4.24, 6.47], [9.99, 12.14, 8.63], [6.91, 10.1, 14.73], [9.85, 4.93, 9.64], [1.41, 1.64, 15.02], [9.22, 14.78, 2.55], [6.6, 5.79, 7.4], [4.17, 14.85, 6.46], [9.58, 10.85, 11.63], [12.19, 4.81, 9.36], [1.83, 12.72, 5.3], [11.44, 14.77, 1.82], [5.33, 6.49, 5.5], [11.53, 12.29, 5.24], [0.14, 8.03, 11.67], [10.27, 4.26, 13.24], [8.72, 2.94, 10.19], [3.27, 5.37, 5.96], [6.7, 1.43, 7.52]], "Te": [[11.91, 13.42, 7.56], [12.81, 7.83, 12.16], [9.13, 6.01, 7.44], [7.18, 12.62, 14.59], [4.79, 0.27, 8.8], [12.96, 6.37, 7.55], [1.84, 11.69, 3.02], [12.06, 0.94, 10.28], [9.59, 0.36, 4.95], [4.67, 9.42, 0.42], [0.59, 9.57, 9.72], [9.11, 3.86, 4.09], [0.61, 5.72, 10.82], [8.26, 12.48, 2.86], [6.29, 3.61, 10.45], [3.92, 12.35, 6.65], [15.05, 11.52, 6.41], [4.39, 6.43, 13.11], [6.36, 6.19, 3.19], [0.06, 0.5, 13.15], [10.56, 9.82, 9.56], [3.89, 1.03, 14.96], [14.74, 4.37, 4.07], [1.78, 8.63, 13.54], [7.93, 1.23, 1.11], [11.25, 5.52, 3.95], [11.77, 9.75, 5.49], [1.16, 4.17, 14.91], [2.05, 13.16, 10.23], [6.05, 15.11, 12.06], [9.39, 5.01, 0.34], [9.06, 2.15, 12.56], [5.37, 4.04, 14.37], [9.22, 13.21, 10.84], [12.11, 2.53, 6.32], [2.23, 7.09, 2.76], [4.23, 14.21, 2.77], [5.32, 6.9, 9.29], [7.33, 9.44, 12.2], [8.4, 8.83, 1.14], [4.87, 9.35, 8.02], [5.78, 10.25, 4.18], [12.78, 3.92, 13.31], [9.0, 1.02, 8.55], [5.22, 11.0, 11.23], [3.47, 3.32, 7.38], [10.72, 10.45, 13.83], [2.83, 2.93, 11.26], [1.56, 6.94, 6.97], [11.66, 14.52, 14.43], [0.17, 3.04, 8.29], [13.57, 8.86, 3.63], [2.9, 12.79, 14.22], [3.68, 3.07, 3.05], [9.46, 6.22, 11.83], [12.04, 2.11, 1.9], [8.07, 11.89, 6.99], [12.94, 13.28, 3.34], [1.67, 0.19, 5.68], [0.4, 0.68, 1.97], [14.43, 11.51, 0.05], [13.24, 12.68, 11.31], [6.18, 0.49, 5.18]]}}, "density": {"method": "The volume that VASP's r²SCAN+rVV10 gave after the learned potential's quench.", "known_error": "It was about 4% under the measured density in 32 chalcogenide glasses and films.", "g_per_cm3": 4.35}, "thermal_conductivity": {"method": "Calculated by the harmonic theory of Allen and Feldman, in r²SCAN+rVV10 without spin, by our plane-wave PAW DFT code. That relaxed the cell's atoms again at its volume, to 0.003 eV/Å, and found its force constants by perturbation theory, at 300 eV and Γ. They were interpolated to 4×4×4 wavevectors. The long-ranged forces of the Born charges are left out in this cell, where the filled and empty levels at that k-point, which may be a defect's, lie within 0.5 eV, and the levels there are smeared by 0.05 eV. A mode's diffusivity sums its couplings to the others by the heat flux, and we gave that sum's delta function a Gaussian's standard deviation of 0.35 meV, which is four spacings of the lower half of the modes. The modes have Bose–Einstein statistics, and the structure is frozen at every temperature. Anharmonicity, the long free paths of sound waves, any electrons' heat and a film's interfaces are left out.", "known_error": "It usually reads low, and it failed its check on changes. For about 35 chalcogenide glasses and films at room temperature, it gave a median of about 0.75 of the measured value, and 0.6 to 1.15 for eight in ten. Most bulk selenides read about 0.7, as did Ge₂Sb₂Te₅, the best-measured film, while one laboratory's films and two Te-rich glasses mostly read high. It followed the changes among bulk Ge–Ga–Se glasses, but among like tellurides it did worse than assuming none. Other temperatures are unchecked, and many such glasses soften or crystallise below 600 K.", "at_300_k_w_per_m_k": 0.117, "along_x_y_and_z_at_300_k_w_per_m_k": [0.106, 0.127, 0.118], "by_temperature_w_per_m_k": {"100 K": 0.104, "150 K": 0.11, "200 K": 0.114, "250 K": 0.116, "300 K": 0.117, "400 K": 0.118, "500 K": 0.119, "600 K": 0.119}}, "run_times": ["r²SCAN+rVV10 relaxation, perturbation theory and Allen–Feldman sums in our DFT code (100 atoms): 1,038 s on 16 vCPUs (AMD EPYC)."]}